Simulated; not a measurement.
{"formula": "SrCuSF", "space_group": "P4/nmm", "property": "point defect", "of": {"defect": "Sr on Cu's site"}, "method": {"name": "HSE06 supercell at one k-point, with the atoms held where r²SCAN left them after a search in PBEsol, and corrected for its size", "program": "VASP 6.6.1, with our DFT code for the band gap and the permittivities, and pydefect 0.10.1 for the correction", "known_error": "This sort of defect wasn't checked systematically, but donors' levels deeper than 0.1 eV were 0.3 eV from measured ones on average, and anion vacancies' 0.5 eV."}, "notes": ["Charges from +1 to −1 were calculated, in a supercell of 64 atoms whose images lie 11.1 Å apart. There, at one mean-value k-point, away from Γ, VASP relaxed eleven defect structures with PBEsol, and then, with r²SCAN, the best at each charge that the defect held. A relaxation stops, often at its first step in the second functional, once it is predicted to gain under 4 meV more in the first or 8 meV in the second, and that gain is counted. One that runs out of steps may have up to 50 meV left. The size correction (after Kumagai and Oba) uses a static permittivity of 10.9 to 13.3 by axis.", "This Sr has its usual valence at a charge of +1, so at −1 the last electrons may be trapped on the host's atoms beside it. Only the nearest neighbours are listed, so longer bonds may be left out.", "The remaining notes are on the crystal's structure and ground state.", "r²SCAN puts Cu's and Ag's filled d levels too high, so such a compound's gap is typically 0.6 to 1.1 eV too narrow, and can close."], "caution": "Some of these results are doubtful; see the notes after them.", "values": {"host_band_gap_eV": 2.87, "stable_charges": null, "transition_levels": [{"charges": "+1/-1", "above_valence_band_eV": null, "below_conduction_band_eV": null}]}, "structure": {"origin_choice": 2, "cell": {"a": 3.935, "c": 8.664}, "sites": [["Sr", "2c", 0.25, 0.25, 0.3308], ["Cu", "2a", 0.75, 0.25, 0], ["S", "2c", 0.25, 0.25, 0.8396], ["F", "2b", 0.75, 0.25, 0.5]], "relaxed_in": "r²SCAN", "starting_structure": "a calculated one from the Materials Project"}, "ground_state": {"method": "r²SCAN", "program": "our DFT code", "energy_above_hull_meV_per_atom": 0, "magnetic_order": "none"}, "notes_on_the_results": {"notes": ["VASP then ran HSE06 on two of the defect's structures and on the perfect cell, with the atoms held. Those are the states that were stable in r²SCAN or might become so, and the hybrid hasn't tested any other charge. The valence-band top is the perfect cell's highest level, moved by r²SCAN's step from its k-point to the true top, and the gap of 2.9 eV is HSE06's by our DFT code.", "As the Fermi level rises through the gap, the defect's charge seems to go from +1 to −1. (+1/−1) isn't settled: at a charge of 0, the search for a trapped electron found only one that has at most a quarter of its orbital on any one atom, and whose depth this method can't give. Such a carrier can still be a small polaron that one atom shares with its neighbours. By r²SCAN or r²SCAN+rVV10, with the self-interaction taken out, most that we examined had over two thirds of their orbital on seven atoms. Whatever that state's energy, the charges +1 and −1 cross 2.43 eV above the valence-band top and 0.44 eV below the conduction-band bottom, so the donor level is at least that deep. The charge of −1 may not be stable at all, since the state at a charge of 0 may lie lower.", "Counting from the valence-band top, the study from r²SCAN's energies, in the same gap, has (+1/−1) unsettled at 2.37 eV. Not all of that study's levels are settled.", "At a charge of +1, it has 4 S at 2.65 to 2.68 Å and 4 Cu at 3.04 Å, where Cu had 4 S at 2.41 Å and 4 Cu at 2.78 Å. At a charge of −1, it has 4 S at 2.67 to 2.79 Å and 5 Cu at 2.89 to 3.18 Å, where Cu had 4 S at 2.41 Å and 4 Cu at 2.78 Å, and lies 0.4 Å off the site, and one S atom has moved 0.8 Å off its site.", "HSE06 often makes so wide a gap too narrow, by a few tenths of an eV or, in the widest, by over 2 eV, so levels may lie further from one edge or both than is given, and one just inside the true gap may be missed."]}, "run_times": {"this_property": ["Our DFT code, r²SCAN single point (8 atoms, 64 k-points): 7 s on 4 vCPUs (AMD EPYC).", "Our DFT code, HSE06 single point (8 atoms, 64 k-points): 14 s on 16 vCPUs (AMD EPYC).", "Our DFT code, r²SCAN single point with band energies (8 atoms, 128 k-points, bands at 4 k-points): 9 s on 4 vCPUs (AMD EPYC).", "Our DFT code, r²SCAN DFPT Γ-point phonons, permittivity and Born charges with their ground state (8 atoms, 100 k-points, further k-points of its own for the field's response): 30 s on 16 vCPUs (AMD EPYC).", "pydefect, finite-size charge corrections, 18 runs: 2 to 4 s each on 4 vCPUs, summing to 44 s.", "Its runs, timed or not, include those on the perfect crystal, and the semilocal search for the defect's structures."]}}